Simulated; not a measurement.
{"formula": "WRhPt", "space_group": "I4mm", "property": "plasma frequency and Fermi velocity", "method": {"name": "r²SCAN", "program": "The DFT code and BoltzTraP2 26.3.1", "known_error": "In our tests on 28 metals, its plasma frequencies missed the measured ones by 13% in the median and were mostly too high, most of all in the magnets Fe and FeSn, at 1.7 and 2.6 times the measured."}, "notes": ["BoltzTraP2 interpolated the bands from 918 irreducible k-points. The sums over the Fermi surface are at 300 K, without spin–orbit coupling. The plasma frequency is Drude's, unscreened. All electrons are taken to have one mean free path λ, which isn't calculated. Correlations that make electrons heavier are left out."], "structure": {"cell": {"a": 2.756, "c": 11.728}, "sites": [["W", "2a", 0, 0, 0], ["Rh", "2a", 0, 0, 0.3448], ["Pt", "2a", 0, 0, 0.6664]], "relaxed_in": "r²SCAN", "starting_structure": "a calculated one from the Alexandria database"}, "values": {"plasma_frequency_eV": 6.61, "rms_fermi_velocity_1e5_m_per_s": 5.92, "resistivity_times_mean_free_path_1e-16_ohm_m2": 7.14, "lowest_plasma_frequency_eV": 3.61, "highest_plasma_frequency_eV": 7.69, "resistivity_times_mean_free_path_along_best_axis_1e-16_ohm_m2": 5.42, "resistivity_times_mean_free_path_along_worst_axis_1e-16_ohm_m2": 19.6}, "ground_state": {"method": "r²SCAN", "program": "dft", "energy_above_hull_meV_per_atom": 57, "magnetic_order": "none"}, "notes_on_the_results": {"notes": ["The plasma frequency is 7.69 eV in the ab plane and 3.61 along c, with a root mean square of 6.61. On their own k-mesh, these sums have 0.71 states per eV and atom at the Fermi level.", "The resistivity times λ is 5.42 × 10⁻¹⁶ Ω m² in the ab plane and 19.6 along c, with a harmonic mean of 7.14."]}, "run_times": {"this_property": ["r²SCAN single point with band energies, 5 runs (3 atoms, 1,125 k-points): from 14 s (bands at 157 k-points) to 29 s (bands at 918 k-points) on 4 vCPUs (Intel Xeon), summing to 1.7 min.", "BoltzTraP2, band interpolation and Boltzmann transport, 3 runs (3 atoms): from 14 s (6 bands, 157 irreducible k-points) to 23 s (7 bands, 918 irreducible k-points) on 4 vCPUs (AMD EPYC), summing to 57 s.", "Together these used 11 vCPU-minutes."]}}